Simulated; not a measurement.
{"material": "NbIr₃ on Ga₂AsSb(110)", "family": "metallic compounds on III–V and II–VI semiconductors", "design": {"semiconductor": "Ga2AsSb", "face": "(110)", "contact": "NbIr3"}, "name": "NbIr₃ on Ga₂AsSb(110)", "semiconductor": "Ga2AsSb", "semiconductor_face": "(110)", "contact": "NbIr3", "contact_structure": "relaxed from COD 1538111", "contact_space_group": "Pm-3m", "spin": "none, so any magnetic order is left out", "terminating_element": null, "segregated_element": null, "method": "Periodic cells of alternating semiconductor and contact, each with two interfaces and its own orientation of the contact, which takes the strain. The learned potential PET-MAD chose each cell's endings and arrangement. Our DFT code then relaxed all but the semiconductor's middle in r²SCAN (PAW, 480 eV). A barrier joins r²SCAN's Fermi level to the bulk's HSE06 band edges through the electrostatic potential in that middle, with spin–orbit coupling in the valence edge. It and the interface energy are means of the cell's two interfaces. The interface energy is against the bulk semiconductor and the strained contact, whose strain energy is the learned potential's, at the chemical potentials given, which are in the middle of any range that is left free, and against the pure element for any added atoms. That with no reservoir has each cell at the potentials that favour it least, of those that the two crystals allow with the difference between the two mixed elements held as given. A relaxation has settled once its forces are under 0.12 eV/Å and the next step promises under 0.03 eV, or once they are under 0.35 eV/Å and two steps have gained under 0.03 eV.", "check_against_measurements": {"summary": "This method failed its comparison with measurements on such contacts. Against 47 published barriers of cleanly laid contacts on III–V crystals, nearly all pure metals and two on an antimony-covered face, it was 0.30 eV off (root mean square), and 0.19 eV too low on average. The difference between two contacts on one crystal was 0.22 eV off, which is worse than the 0.17 eV of predicting none, though the difference between two semiconductors under one metal did beat that. These compounds, the ordered alloys and interface energies are unchecked. So these values are this method's, and aren't known to be a real contact's.", "properties": {}}, "notes": ["with one cell, the barrier is that of the arrangement found, and another search could give a different one", "arsenic's chemical potential is against its layers as r²SCAN relaxed them, which lie much further apart than in grey arsenic", "every interface is clean and at 0 K; the search lets the outer 3 to 4 Å of each crystal mix, which for a reactive metal can take up most or all of the contact, as that may be only 11 Å thick", "the search is short and can miss the lowest arrangement, and the barriers have no image lowering or band bending", "the k-mesh is shifted to leave out the zone's centre, so states at a band's very edge aren't sampled; a negative barrier means that the Fermi level lies in the band, and its size is rough", "VASP supplied the band edges' small steps from the k-mesh to the true extrema, and the spin–orbit shift", "the two mixed elements' chemical potentials differ as the energies of formation of GaAs and GaSb do, or as nearly as the contact allows", "Ga₂AsSb is an ordered crystal, which stands for the alloy with equal parts", "a parent compound's calculated gap is 0.2 to 0.4 eV too narrow, so this crystal's is probably narrower than the real alloy's"], "caution": "Some of these results are doubtful; see the notes after them.", "electron_barrier_eV": 0.26, "hole_barrier_eV": 0.15, "hse06_band_gap_eV": 0.41, "interface_energy_J_per_m2": 1.23, "interface_energy_with_no_reservoir_J_per_m2": 1.46, "values_are": "means over the cells", "cells_without_a_result": 0, "barrier_standard_error_eV": 0.14, "barrier_standard_error_is": "from the 0.14 eV by which such a contact's cells usually scatter", "chemical_potentials_against_the_elements_eV": {"Ga": -0.2, "As": -0.63, "Sb": -0.2, "Nb": -1.35, "Ir": -0.45}, "cells": [{"contact_face": "(210)", "contact_strains_percent": [1.0, -4.2], "area_angstrom2": 98.6, "formula": "As20Ga48Ir68Nb21Sb25", "electron_barrier_eV": 0.26, "hole_barrier_eV": 0.15, "interface_energy_J_per_m2": 1.23, "rough_electron_barriers_at_the_semiconductors_upper_and_lower_faces_from_the_field_in_its_middle_eV": [0.36, 0.16], "depth_of_the_deepest_atom_whose_bonding_differs_from_the_bulks_angstrom": 4.2, "k_mesh": [4, 2, 1], "largest_force_eV_per_angstrom": 0.054, "relaxation_settled": true, "thickest_mixed_layer_angstrom": 0.3, "contact_atoms": 89, "contact_atoms_over_3.6_angstrom_from_the_semiconductors": 53, "structure_from_the_learned_potential": {"lattice_angstrom": [[8.351, 0.0, 0.0], [0.0, 11.811, 0.0], [-2.394, -1.064, 37.257]], "species": ["Ir", "Nb", "Ir", "Ir", "Nb", "Nb", "Ir", "Ir", "Ir", "Ir", "Ir", "Ir", "Nb", "Nb", "Nb", "Ir", "Ir", "Ir", "Ga", "Ir", "Ir", "Ir", "Ir", "Ir", "Sb", "Sb", "Sb", "Sb", "Ga", "Ga", "Sb", "Ga", "As", "Ga", "As", "As", "Ga", "Ga", "As", "Ga", "Ga", "Ga", "Ga", "Ga", "Sb", "Sb", "Sb", "Sb", "As", "Ga", "As", "Ga", "As", "Ga", "As", "Ga", "Ga", "Sb", "Ga", "Sb", "Ga", "Sb", "Ga", "Sb", "As", "Ga", "As", "Ga", "As", "Ga", "As", "Ga", "Ga", "Sb", "Ga", "Sb", "Ga", "Sb", "Ga", "Sb", "As", "Ga", "As", "Ga", "As", "Ga", "As", "Ga", "Ga", "Sb", "Ga", "Sb", "Ga", "Sb", "Ga", "Sb", "As", "As", "As", "As", "Ga", "Ga", "Ga", "Ga", "Sb", "Sb", "Ga", "Ga", "Ga", "Ga", "Sb", "Sb", "Ga", "Ga", "Ga", "Ga", "Ir", "Ir", "Ir", "Ir", "Ir", "Ir", "Ir", "Ir", "Ir", "Nb", "Nb", "Nb", "Ir", "Ir", "Ir", "Ir", "Ir", "Ir", "Ir", "Ir", "Nb", "Nb", "Nb", "Ir", "Ir", "Ir", "Ir", "Ir", "Ir", "Ir", "Nb", "Nb", "Nb", "Ir", "Ir", "Ir", "Ir", "Ir", "Ir", "Ir", "Ir", "Ir", "Nb", "Nb", "Nb", "Ir", "Ir", "Ir", "Ir", "Ir", "Ir", "Ir", "Ir", "Ir", "Nb", "Nb", "Nb", "Ir", "Ir", "Ir", "Ir", "Ir", "Ir", "Ir", "Ir", "Ir"], "cartesian_positions_angstrom": [[4.53, 5.234, -15.94], [0.345, 11.146, -15.836], [4.51, 9.186, -15.908], [4.512, 1.283, -15.905], [0.343, 3.278, -15.807], [0.342, 7.2, -15.813], [7.058, 1.298, -15.086], [7.057, 9.161, -15.08], [2.854, 7.228, -15.036], [2.824, 11.14, -15.026], [2.862, 3.234, -15.027], [7.02, 5.24, -14.995], [5.371, 7.269, -14.251], [5.378, 3.185, -14.242], [5.312, 11.147, -14.191], [1.176, 1.306, -14.182], [1.174, 9.194, -14.177], [1.181, 5.215, -14.11], [3.536, 5.224, -13.521], [3.778, 9.149, -13.28], [7.696, 11.158, -13.251], [3.812, 1.301, -13.263], [7.829, 3.245, -13.234], [7.854, 7.206, -13.182], [6.147, 5.249, -12.256], [6.308, 9.105, -12.104], [6.283, 1.401, -11.966], [1.775, 8.205, -11.804], [3.559, 11.119, -11.728], [0.523, 5.255, -11.714], [1.766, 1.841, -11.681], [0.651, 11.208, -11.203], [4.242, 4.532, -9.567], [6.256, 3.012, -9.549], [0.07, 4.436, -9.398], [4.053, 10.454, -9.327], [6.161, 9.148, -9.388], [2.206, 3.199, -9.327], [8.3, 10.363, -9.046], [2.014, 9.039, -9.214], [4.224, 5.681, -7.38], [8.344, 5.832, -7.322], [4.171, 11.765, -7.253], [8.34, 11.841, -7.146], [6.229, 7.392, -7.397], [6.251, 1.536, -7.354], [2.103, 1.519, -7.318], [2.142, 7.299, -7.295], [0.0, 10.334, -5.22], [6.264, 8.96, -5.22], [0.0, 4.429, -5.22], [6.264, 3.055, -5.22], [4.176, 10.334, -5.22], [2.088, 8.96, -5.22], [4.176, 4.429, -5.22], [2.088, 3.055, -5.22], [0.0, 11.708, -3.132], [6.264, 7.381, -3.132], [0.0, 5.803, -3.132], [6.264, 1.476, -3.132], [4.176, 11.708, -3.132], [2.088, 7.381, -3.132], [4.176, 5.803, -3.132], [2.088, 1.476, -3.132], [0.0, 10.334, -1.044], [6.264, 8.96, -1.044], [0.0, 4.429, -1.044], [6.264, 3.055, -1.044], [4.176, 10.334, -1.044], [2.088, 8.96, -1.044], [4.176, 4.429, -1.044], [2.088, 3.055, -1.044], [0.0, 11.708, 1.044], [6.264, 7.381, 1.044], [0.0, 5.803, 1.044], [6.264, 1.476, 1.044], [4.176, 11.708, 1.044], [2.088, 7.381, 1.044], [4.176, 5.803, 1.044], [2.088, 1.476, 1.044], [0.0, 10.334, 3.132], [6.264, 8.96, 3.132], [0.0, 4.429, 3.132], [6.264, 3.055, 3.132], [4.176, 10.334, 3.132], [2.088, 8.96, 3.132], [4.176, 4.429, 3.132], [2.088, 3.055, 3.132], [0.0, 11.708, 5.22], [6.264, 7.381, 5.22], [0.0, 5.803, 5.22], [6.264, 1.476, 5.22], [4.176, 11.708, 5.22], [2.088, 7.381, 5.22], [4.176, 5.803, 5.22], [2.088, 1.476, 5.22], [4.086, 10.129, 7.161], [4.342, 4.458, 7.231], [-0.017, 4.287, 7.212], [0.077, 10.401, 7.296], [2.191, 3.256, 7.152], [6.326, 9.098, 7.229], [6.296, 2.708, 7.667], [2.011, 8.696, 7.527], [6.784, 7.442, 9.194], [2.594, 1.695, 9.214], [4.511, 5.869, 9.228], [3.213, 10.846, 9.313], [0.304, 11.827, 9.333], [8.255, 5.071, 9.538], [1.755, 7.078, 9.978], [5.397, 0.333, 10.496], [5.261, 4.045, 10.912], [4.875, 8.18, 10.876], [0.813, 2.319, 11.036], [1.164, 10.046, 11.082], [3.714, 6.07, 11.593], [3.742, 10.17, 11.642], [3.719, 2.185, 11.628], [7.7, 8.097, 11.624], [7.786, 11.986, 11.675], [7.715, 4.192, 11.727], [1.963, 8.066, 12.511], [1.975, 4.156, 12.592], [1.995, 12.063, 12.635], [6.19, 6.163, 12.611], [6.204, 10.038, 12.604], [6.211, 2.18, 12.663], [4.494, 4.161, 13.453], [4.485, 12.063, 13.469], [4.454, 8.094, 13.469], [0.332, 6.138, 13.454], [0.323, 10.065, 13.512], [0.31, 2.184, 13.537], [7.014, 12.02, 14.318], [7.01, 8.098, 14.305], [2.847, 2.233, 14.25], [2.843, 10.077, 14.255], [2.833, 6.111, 14.259], [7.006, 4.181, 14.345], [5.353, 6.137, 15.194], [5.36, 10.066, 15.185], [5.365, 2.202, 15.215], [1.176, 4.168, 15.21], [1.198, 8.102, 15.178], [1.185, 12.03, 15.216], [7.894, 6.143, 16.067], [7.89, 10.069, 16.113], [7.881, 2.199, 16.12], [3.707, 4.17, 16.098], [3.702, 8.1, 16.096], [3.711, 12.038, 16.081], [2.05, 6.137, 16.956], [2.053, 10.071, 16.955], [2.054, 2.199, 16.953], [6.22, 4.172, 16.985], [6.226, 8.098, 16.957], [6.223, 12.032, 16.969], [4.569, 6.144, 17.837], [4.562, 10.072, 17.832], [4.568, 2.198, 17.841], [0.389, 4.17, 17.843], [0.389, 8.104, 17.838], [0.388, 12.039, 17.844], [7.08, 6.137, 18.734], [7.076, 10.072, 18.722], [7.076, 2.202, 18.739], [2.914, 4.168, 18.706], [2.901, 8.1, 18.714], [2.905, 12.039, 18.711], [1.234, 6.136, 19.612], [1.234, 10.075, 19.601], [1.238, 2.205, 19.604], [5.425, 4.171, 19.603], [5.422, 8.105, 19.578], [5.421, 12.04, 19.582], [3.771, 6.137, 20.47], [3.768, 10.072, 20.47], [3.771, 2.208, 20.466], [7.948, 4.164, 20.507], [7.936, 8.111, 20.49], [7.94, 12.037, 20.491]]}, "structure_relaxed_in_r2scan": {"lattice_angstrom": [[8.351, 0.0, 0.0], [0.0, 11.811, 0.0], [-2.433, -1.035, 37.28]], "species": ["Ir", "Nb", "Ir", "Ir", "Nb", "Nb", "Ir", "Ir", "Ir", "Ir", "Ir", "Ir", "Nb", "Nb", "Nb", "Ir", "Ir", "Ir", "Ga", "Ir", "Ir", "Ir", "Ir", "Ir", "Sb", "Sb", "Sb", "Sb", "Ga", "Ga", "Sb", "Ga", "As", "Ga", "As", "As", "Ga", "Ga", "As", "Ga", "Ga", "Ga", "Ga", "Ga", "Sb", "Sb", "Sb", "Sb", "As", "Ga", "As", "Ga", "As", "Ga", "As", "Ga", "Ga", "Sb", "Ga", "Sb", "Ga", "Sb", "Ga", "Sb", "As", "Ga", "As", "Ga", "As", "Ga", "As", "Ga", "Ga", "Sb", "Ga", "Sb", "Ga", "Sb", "Ga", "Sb", "As", "Ga", "As", "Ga", "As", "Ga", "As", "Ga", "Ga", "Sb", "Ga", "Sb", "Ga", "Sb", "Ga", "Sb", "As", "As", "As", "As", "Ga", "Ga", "Ga", "Ga", "Sb", "Sb", "Ga", "Ga", "Ga", "Ga", "Sb", "Sb", "Ga", "Ga", "Ga", "Ga", "Ir", "Ir", "Ir", "Ir", "Ir", "Ir", "Ir", "Ir", "Ir", "Nb", "Nb", "Nb", "Ir", "Ir", "Ir", "Ir", "Ir", "Ir", "Ir", "Ir", "Nb", "Nb", "Nb", "Ir", "Ir", "Ir", "Ir", "Ir", "Ir", "Ir", "Nb", "Nb", "Nb", "Ir", "Ir", "Ir", "Ir", "Ir", "Ir", "Ir", "Ir", "Ir", "Nb", "Nb", "Nb", "Ir", "Ir", "Ir", "Ir", "Ir", "Ir", "Ir", "Ir", "Ir", "Nb", "Nb", "Nb", "Ir", "Ir", "Ir", "Ir", "Ir", "Ir", "Ir", "Ir", "Ir"], "cartesian_positions_angstrom": [[4.548, 5.201, -15.948], [0.356, 11.113, -15.847], [4.535, 9.151, -15.904], [4.537, 1.253, -15.88], [0.36, 3.235, -15.818], [0.358, 7.17, -15.827], [7.065, 1.272, -15.058], [7.063, 9.129, -15.084], [2.884, 7.178, -15.088], [2.852, 11.1, -15.081], [2.887, 3.212, -15.076], [7.03, 5.205, -15.015], [5.362, 7.244, -14.254], [5.38, 3.154, -14.243], [5.334, 11.111, -14.222], [1.191, 1.254, -14.226], [1.185, 9.161, -14.222], [1.177, 5.192, -14.156], [3.528, 5.189, -13.527], [3.756, 9.124, -13.284], [7.731, 11.114, -13.263], [3.767, 1.265, -13.256], [7.873, 3.219, -13.229], [7.874, 7.174, -13.22], [6.154, 5.232, -12.271], [6.333, 9.068, -12.129], [6.27, 1.419, -11.99], [1.742, 8.243, -11.823], [3.696, 11.106, -11.744], [0.541, 5.202, -11.742], [1.684, 1.892, -11.676], [0.282, 11.529, -11.055], [4.267, 4.564, -9.592], [6.275, 3.035, -9.528], [0.102, 4.43, -9.385], [4.015, 10.44, -9.34], [6.134, 9.111, -9.427], [2.244, 3.188, -9.353], [8.26, 10.353, -9.0], [1.968, 9.011, -9.267], [4.238, 5.674, -7.376], [8.348, 5.832, -7.31], [4.153, 11.758, -7.248], [8.331, 11.856, -7.118], [6.231, 7.394, -7.401], [6.235, 1.534, -7.348], [2.099, 1.527, -7.329], [2.148, 7.306, -7.311], [0.0, 10.334, -5.22], [6.264, 8.96, -5.22], [0.0, 4.429, -5.22], [6.264, 3.055, -5.22], [4.176, 10.334, -5.22], [2.088, 8.96, -5.22], [4.176, 4.429, -5.22], [2.088, 3.055, -5.22], [0.0, 11.708, -3.132], [6.264, 7.381, -3.132], [0.0, 5.803, -3.132], [6.264, 1.476, -3.132], [4.176, 11.708, -3.132], [2.088, 7.381, -3.132], [4.176, 5.803, -3.132], [2.088, 1.476, -3.132], [0.0, 10.334, -1.044], [6.264, 8.96, -1.044], [0.0, 4.429, -1.044], [6.264, 3.055, -1.044], [4.176, 10.334, -1.044], [2.088, 8.96, -1.044], [4.176, 4.429, -1.044], [2.088, 3.055, -1.044], [0.0, 11.708, 1.044], [6.264, 7.381, 1.044], [0.0, 5.803, 1.044], [6.264, 1.476, 1.044], [4.176, 11.708, 1.044], [2.088, 7.381, 1.044], [4.176, 5.803, 1.044], [2.088, 1.476, 1.044], [0.0, 10.334, 3.132], [6.264, 8.96, 3.132], [0.0, 4.429, 3.132], [6.264, 3.055, 3.132], [4.176, 10.334, 3.132], [2.088, 8.96, 3.132], [4.176, 4.429, 3.132], [2.088, 3.055, 3.132], [0.0, 11.708, 5.22], [6.264, 7.381, 5.22], [0.0, 5.803, 5.22], [6.264, 1.476, 5.22], [4.176, 11.708, 5.22], [2.088, 7.381, 5.22], [4.176, 5.803, 5.22], [2.088, 1.476, 5.22], [4.091, 10.098, 7.119], [4.502, 4.411, 7.241], [0.132, 4.326, 7.214], [0.037, 10.53, 7.382], [2.347, 3.265, 7.166], [6.366, 9.128, 7.212], [6.879, 2.447, 7.615], [1.932, 8.741, 7.518], [6.783, 7.429, 9.137], [2.508, 1.602, 9.15], [4.497, 5.912, 9.197], [3.307, 10.878, 9.26], [-0.271, 12.485, 9.156], [8.252, 5.094, 9.552], [1.68, 7.139, 9.999], [5.31, 0.324, 10.588], [5.189, 4.072, 10.923], [4.898, 8.183, 10.859], [0.898, 2.294, 11.088], [1.063, 10.144, 11.067], [3.7, 6.096, 11.587], [3.669, 10.141, 11.62], [3.654, 2.205, 11.641], [7.687, 8.107, 11.595], [7.756, 12.006, 11.65], [7.693, 4.164, 11.72], [1.938, 8.08, 12.552], [1.944, 4.14, 12.638], [1.96, 12.056, 12.655], [6.169, 6.15, 12.613], [6.16, 10.045, 12.611], [6.159, 2.2, 12.658], [4.449, 4.173, 13.46], [4.44, 12.048, 13.467], [4.419, 8.112, 13.47], [0.287, 6.129, 13.479], [0.282, 10.066, 13.524], [0.272, 2.193, 13.564], [6.964, 12.029, 14.317], [6.966, 8.102, 14.293], [2.806, 2.218, 14.266], [2.802, 10.08, 14.267], [2.793, 6.13, 14.238], [6.958, 4.171, 14.339], [5.319, 6.141, 15.191], [5.324, 10.068, 15.186], [5.324, 2.202, 15.212], [1.147, 4.173, 15.23], [1.152, 8.103, 15.204], [1.146, 12.036, 15.238], [7.856, 6.138, 16.064], [7.855, 10.072, 16.1], [7.845, 2.199, 16.112], [3.676, 4.171, 16.111], [3.67, 8.1, 16.106], [3.678, 12.04, 16.099], [2.018, 6.134, 16.955], [2.018, 10.068, 16.964], [2.019, 2.196, 16.959], [6.189, 4.17, 16.987], [6.192, 8.101, 16.958], [6.19, 12.033, 16.979], [4.539, 6.14, 17.846], [4.537, 10.07, 17.841], [4.537, 2.196, 17.852], [0.363, 4.168, 17.86], [0.36, 8.104, 17.838], [0.362, 12.034, 17.851], [7.058, 6.134, 18.736], [7.058, 10.07, 18.728], [7.054, 2.2, 18.748], [2.888, 4.168, 18.709], [2.88, 8.106, 18.718], [2.884, 12.04, 18.724], [1.218, 6.138, 19.614], [1.213, 10.07, 19.619], [1.217, 2.197, 19.621], [5.398, 4.165, 19.595], [5.394, 8.096, 19.571], [5.396, 12.041, 19.59], [3.753, 6.129, 20.497], [3.749, 10.07, 20.494], [3.751, 2.204, 20.495], [7.931, 4.165, 20.517], [7.919, 8.112, 20.464], [7.926, 12.032, 20.468]]}}], "notes_on_the_results": {"notes": ["at electron barriers under 0.19 eV the Fermi level is inside r²SCAN's own conduction band, whose electrons may hold the barrier up", "the search could add or remove atoms at the chemical potentials given, as if from a reservoir, and the interface energy includes what that gained; had the two crystals been their only source, with pure elements left over or the alloy's proportions shifted, the same cells would give 1.46 J/m², or less if those elements reacted in turn"]}, "run_times": ["structure search with the learned potential PET-MAD (182 atoms): 785 s on 16 vCPUs (AMD EPYC).", "r²SCAN relaxation in our DFT code (182 atoms): 354 s on 60 vCPUs (AMD EPYC).", "r²SCAN single point in our DFT code (182 atoms): 405 s on 60 vCPUs (AMD EPYC)."]}